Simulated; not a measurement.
{"formula": "RbCuPaS3", "space_group": "Cmcm", "property": "refractive index and optical absorption", "method": {"name": "r²SCAN+rVV10 by independent particles, moved to HSE06's gap, without excitons, local fields, phonons or spin–orbit coupling", "program": "dft", "known_error": "We have no test on magnets, and in our tests on 54 other crystals with direct gaps over 1.2 eV, it missed the refractive index measured below the gap by 3% on average."}, "notes": ["Spin–orbit coupling, which is left out, splits a partly filled f shell, and may change the gap and this spectrum markedly.", "The onsets share the error of HSE06's gap. We have no test on such magnets, and in our tests on four magnetic dioxides of actinides HSE06 missed the measured gap by 0.3 eV on average.", "The remaining notes are on the crystal's structure and ground state.", "Few compounds of Pa have been made, so a missing competing phase is likelier than usual.", "A partly filled 5f shell has several states in r²SCAN, and a calculation can end in one that is up to 0.1 eV per atom above the lowest, with another gap and another ranking of the magnetic orders.", "r²SCAN puts the filled 5f levels of protactinium too high and the empty ones too low, so the real gap may be much wider than r²SCAN's.", "With spin–orbit coupling a gap in r²SCAN+rVV10 is usually too narrow, so it needn't be nearer the real one than the gap without.", "r²SCAN+rVV10 can choose the wrong magnetic order, or give one to a crystal that really has none."], "caution": "Some of these results are doubtful; see the notes after them.", "values": {"refractive_index_at_long_wavelengths": 2.28, "electronic_permittivity": 5.22, "refractive_index_at_589_nm": 2.51, "refractive_index_at_589_nm_by_polarisation": {"along a": 2.64, "along b": 2.23, "along c": 2.65}, "birefringence_at_long_wavelengths": 0.245, "birefringence_at_589_nm": 0.423, "abbe_number": null, "onset_of_direct_absorption_at_1_per_μm_eV": 2.08, "onset_above_band_gap_eV": 0.05, "onset_of_direct_absorption_at_10_per_μm_eV": 3.97, "direct_absorption_at_589_nm_per_μm": 1.4, "efficiency_of_an_ideal_solar_cell_0.5_μm_thick_by_direct_absorption_percent": 18.6}, "structure": {"cell": {"a": 4.025, "b": 14.291, "c": 10.408}, "sites": [["Rb", "4c", 0, 0.2587, 0.25], ["Cu", "4c", 0, 0.5348, 0.25], ["Pa", "4a", 0, 0, 0], ["S", "4c", 0, 0.9427, 0.25], ["S", "8f", 0, 0.3778, 0.5634]], "relaxed_in": "r²SCAN+rVV10", "starting_structure": "a calculated one from the Open Quantum Materials Database"}, "ground_state": {"method": "r²SCAN+rVV10", "program": "dft", "energy_above_hull_meV_per_atom": 0, "magnetic_order": "antiferromagnetic"}, "notes_on_the_results": {"notes": ["Every transition is moved up by 1.34 eV, which makes the least direct gap 2.05 eV, as in HSE06. The band gap in HSE06 is 2.03 eV, and without phonons nothing is absorbed between the two.", "The transition across r²SCAN+rVV10's least direct gap is forbidden or nearly so: its Kane energy 2|p|²/m is under 0.01 eV. No transition at that point up to 3.0 eV higher has a mean Kane energy of 1 eV.", "Some polarisation reaches 1 per μm at 2.06 eV, and at 2.30 eV all of them do, a spread of 0.24 eV. By axis, it is first reached at 2.10 eV along a, 2.28 eV along b and 2.06 eV along c.", "Up to 9 eV, the mean ε₂, smoothed by 0.1 eV, has peaks of 1.2 at 2.4 eV, 5.8 at 5.1 eV, 5.8 at 7.0 eV and 5.9 at 8.6 eV.", "Light of 589 nm lies above the direct gap, so the index there is the real part of a complex one, which we haven't tested and which can change fast with the wavelength. The mean index doesn't rise from 656 nm to 486, where it is 2.42 and 2.34, so it has no Abbe number.", "The mean indices, the absorption, its onsets and the efficiency are from n and k averaged over the three principal polarisations, whose permittivities are the eigenvalues of the complex tensor. The electronic permittivity is the mean of those eigenvalues in the static limit, and so needn't be the mean index squared. At 589 nm the three polarisations have indices of 2.23, 2.64 and 2.65, and coefficients 4πk/λ of 0.77, 1.2 and 2.4 per μm. Where the polarisations differ much, a real film or powder can be far from their mean, depending on its grains' size and orientation.", "Sunlight (AM1.5G) offers 14.0 mA/cm² above the band gap of 2.03 eV, of which a film 500 nm thick on a mirror, with no reflection at its front, absorbs 11.7. With only the radiative loss of a perfect absorber with that gap, a film's efficiency would be 18.6%. That is as uncertain as the absorption near the edge.", "The shift exceeds the gap that it corrects, so the strength of the absorption near the edge is uncertain. Where that absorption is strong, the index is uncertain too, even at long wavelengths. In a magnet one shift for all transitions is crude, and those within an ion's own shell, which colour many such crystals, are missing. With Pa, spin–orbit coupling could lower the edge by anything from almost nothing to about 1.2 eV, and no value from this spectrum is corrected for that. If p, d or f levels of Pa form a band edge, spin–orbit coupling mixes them, which can brighten a weak or forbidden transition, though not one that parity forbids, and can shrink the spread between polarisations. r²SCAN+rVV10 misplaces the f levels of Pa, so the transitions from or to them are unreliable.", "The order of its spins splits polarisations that the given structure makes alike, so the spread of the onsets is unsure, and the birefringence may owe something to that order.", "The remaining notes are on the crystal's structure and ground state.", "The ground state's moments on protactinium are the spins alone, without the orbital moments that spin–orbit coupling brings. The real moments on protactinium, and their order, may be quite different, or they may vanish."]}, "run_times": {"this_property": ["HSE06 single point with band energies, with its SCF unconverged (24 atoms, 12 k-points, bands at 9 k-points, spin-polarised): 1.9 min on 32 vCPUs (Intel Xeon).", "HSE06 single point with band energies, 2 runs (24 atoms, 12 k-points, bands at 9 k-points, spin-polarised): 12 to 22 min each on 32 vCPUs (Intel Xeon).", "PBEsol+U single point, 2 runs (24 atoms, 6 k-points, spin-polarised): 28 s to 7.8 min each on 4 vCPUs (Intel Xeon).", "PBEsol+U search for the lowest filling of the orbitals (24 atoms, 6 k-points, spin-polarised, light settings): 4.3 min on 4 vCPUs (Intel Xeon).", "r²SCAN+rVV10 single point with independent-particle optics, 2 runs (24 atoms, 72 k-points, spin-polarised): 6.8 min (1 k-point for the optics, 84 empty bands) and 55 min (157 empty bands, k·p interpolation between the k-points) on 16 vCPUs (Intel Xeon).", "Together these used 37 vCPU-hours."]}}